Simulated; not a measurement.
{"material": "amorphous SiO₂/largely crystalline HfO₂ with an oxide layer of 75% Zr and 25% Ce", "family": "dipole layers between amorphous silica and largely crystalline hafnia", "design": {"dopant": "Ce", "codopant": "Zr", "share": 75}, "added_cations_1e14_per_cm2": {"Ce": 1.81, "Zr": 5.44}, "method": "Learned potentials made this structure. NEP89 quenched the two films, and PET-MAD relaxed them, and then, with every mass set to 25 u, melted the middle of the stack at 5000 K, held it at 3200 K for 4.5 ps, cooled it to 1400 K in 9 ps and then to 100 K, and relaxed it. r²SCAN at 500 eV (PAW, Γ point, dipole correction) then relaxed it for up to 12 steps, towards 0.12 eV/Å. Atoms tagged 0 stayed where the potentials put them, and those tagged 2 moved as one body. The undoped stacks' and crystalline oxides' values were calculated beforehand in the DFT code, with the same PAW files. A threshold shift is the vacuum step of a blank, which is the same stack with a layer of HfO₂, less this stack's.", "check_against_measurements": "This method missed its check: for six elements, differences between mean shifts were 0.32 V off, where 0.25 was allowed and predicting no change gives 0.44. That supports a large change's direction, and not its size. The other quantities are unchecked. No measured shift was compared for Ce. No measured shift was compared for Zr.", "limits": "There is no silicon channel, gate metal or fixed charge, and the layer was put at the interface by hand. The potentials have no explicit long-range electrostatics. PET-MAD's energies favour large dipoles more than r²SCAN's do, so it probably exaggerates differences between layers. The slab's free faces can set its gap. The melt's height is fixed by an assumed volume for each oxide, which the added thickness mostly repeats.", "note": "This is one small glass. Its step scatters from glass to glass by 0.6 to 1.2 V, depending on the layer, so only the mean of many is a prediction. A state's shares are as the DFT code divides it among the atoms, and another division would give other shares.", "zero_of_the_shifts": "The blank only adds HfO₂ to HfO₂, which should shift nothing, yet its vacuum step lies 0.26 ± 0.05 V from that of the stack with no layer, for an unknown cause. So the zero of these shifts is unsure by about that much, and those from the blank were mostly more negative than the measured ones.", "threshold_shift_of_all_cells_V": {"mean": -0.289, "standard_error": 0.06, "cells": 124, "mean_from_the_stack_with_no_layer": -0.02}, "r2SCAN": {"vacuum_step_hafnia_less_silica_eV": -1.238, "slab_gap_eV": 1.454, "highest_filled_state_shares": {"Si": 0.02, "O": 0.95, "Hf": 0.01, "Zr": 0.01, "Ce": 0.0}, "lowest_empty_state_shares": {"Si": 0.0, "O": 0.05, "Hf": 0.0, "Zr": 0.0, "Ce": 0.95}, "threshold_shift_V": 0.617, "largest_force_left_eV_per_angstrom": 0.091, "dopants": {"Ce": {"effective_coordination_number": 6.41, "oxygen_bond_angstrom": 2.32, "share_of_its_oxygens_on_Si": 0.25, "share_of_its_oxygens_on_Hf": 0.58}, "Zr": {"effective_coordination_number": 5.38, "oxygen_bond_angstrom": 2.093, "share_of_its_oxygens_on_Si": 0.56, "share_of_its_oxygens_on_Hf": 0.36}}, "Si_O_Si_bridges": 37, "oxygens_on_one_Si": 22, "O_O_bonds": 0}, "structure_from_the_learned_potentials": {"cell_angstrom": [10.5, 10.5, 30.0], "elements": "Si O O Si Si O O O O Si O O O Si O Si O Si O O O O Si O Si Si Si Si O O Si O O O Si Si Si Si O O O O Si O O O Si O O O O O O O O Si O O O O O O O O O Si O Si O Si O Si O O O Hf O O Hf O Hf Hf Hf O O Hf Hf O Hf O O O Hf O Hf O O O O O Hf Hf O O Hf O Hf O O O O O O Hf Hf O O Hf O O O O O Hf O Hf O O O Hf O Hf O O O Hf Hf O O Hf O O O O Zr Zr O O O O O Ce Zr O O Zr Zr O O Zr O Ce O O O O O O", "tags": "011110101110101011011100011100110011010010000101001111111101111000100001212211212121211222211211112122212211112111122122121122222212211212112121111111111111111111111111", "positions_angstrom": [[6.169, 8.598, 8.774], [1.913, 9.691, 17.036], [9.743, 3.209, 9.96], [10.118, 0.381, 12.058], [8.853, 4.852, 13.884], [3.147, 6.063, 7.015], [9.215, 3.083, 17.115], [7.966, 6.501, 6.272], [5.526, 8.068, 10.148], [7.154, 9.728, 16.028], [8.545, 6.512, 13.995], [3.481, 0.656, 8.435], [7.134, 7.499, 19.485], [1.668, 5.991, 7.705], [7.531, 4.325, 14.711], [1.436, 3.488, 6.406], [3.216, 2.14, 11.955], [2.612, 3.423, 11.181], [7.749, 8.847, 8.966], [1.282, 3.419, 16.444], [5.154, 1.126, 10.42], [1.699, 7.349, 11.649], [9.06, 3.06, 6.752], [9.16, 4.525, 7.396], [2.323, 1.757, 8.622], [10.129, 4.179, 11.194], [5.137, 4.67, 12.053], [0.811, 6.967, 10.363], [2.502, 4.258, 5.393], [5.231, 5.897, 5.615], [8.772, 7.839, 9.71], [10.225, 4.318, 14.503], [0.892, 1.212, 9.144], [1.892, 6.64, 9.185], [6.334, 7.258, 11.313], [2.468, 0.36, 16.04], [6.396, 6.218, 6.759], [1.575, 8.702, 12.594], [6.425, 4.864, 7.696], [9.197, 1.808, 7.785], [7.51, 8.105, 16.041], [5.918, 7.503, 7.615], [6.14, 3.351, 7.119], [2.119, 2.193, 7.07], [5.834, 2.175, 8.189], [2.728, 3.012, 9.609], [3.899, 4.96, 6.042], [5.836, 7.83, 12.716], [10.445, 3.09, 5.811], [4.702, 3.563, 6.37], [3.135, 8.586, 13.082], [5.645, 3.155, 11.99], [10.433, 5.656, 10.63], [5.081, 5.322, 13.545], [6.0, 5.665, 11.145], [4.806, 1.767, 11.845], [8.961, 4.369, 12.302], [9.428, 0.725, 10.546], [7.493, 2.953, 6.237], [10.155, 7.952, 16.229], [7.938, 7.34, 11.01], [10.281, 8.236, 10.186], [3.551, 4.727, 11.551], [9.209, 6.753, 8.603], [0.376, 6.528, 6.785], [5.028, 0.92, 8.853], [1.138, 3.755, 11.78], [9.854, 1.72, 9.267], [5.696, 10.062, 8.353], [9.309, 6.097, 7.155], [1.32, 4.409, 7.766], [0.131, 3.921, 17.48], [7.351, 10.104, 22.789], [5.513, 8.902, 20.962], [2.097, 2.369, 24.555], [5.601, 3.74, 23.08], [1.085, 10.054, 11.885], [9.211, 9.82, 12.916], [3.853, 6.324, 24.182], [4.763, 7.533, 15.028], [2.101, 3.739, 23.082], [3.876, 7.806, 20.415], [9.1, 8.99, 23.082], [8.762, 1.098, 20.087], [5.604, 5.178, 24.606], [7.25, 2.571, 20.271], [0.33, 7.138, 20.602], [7.349, 7.578, 22.598], [0.353, 6.325, 24.182], [0.348, 7.577, 22.598], [9.101, 7.62, 24.555], [5.332, 5.029, 16.236], [8.972, 0.906, 17.869], [5.602, 10.428, 24.605], [1.018, 2.773, 14.352], [5.826, 3.85, 21.052], [9.017, 3.458, 21.019], [0.04, 5.562, 17.518], [2.098, 7.618, 24.558], [5.825, 1.057, 20.198], [2.1, 8.989, 23.084], [7.352, 6.325, 24.182], [3.846, 7.577, 22.599], [5.39, 2.668, 16.6], [0.351, 1.076, 24.18], [0.351, 10.103, 22.792], [0.118, 2.143, 20.393], [0.298, 0.769, 18.615], [1.764, 0.892, 20.64], [2.905, 3.452, 14.489], [0.347, 2.327, 22.596], [0.424, 8.137, 18.87], [3.213, 1.566, 16.903], [1.769, 9.875, 19.09], [7.108, 5.736, 20.453], [9.101, 10.428, 24.606], [3.844, 2.327, 22.596], [3.513, 3.644, 16.364], [0.352, 4.854, 22.793], [2.102, 10.427, 24.606], [4.098, 2.848, 19.098], [5.598, 2.37, 24.551], [8.579, 0.039, 16.08], [3.394, 4.72, 19.755], [2.104, 5.177, 24.607], [3.851, 1.076, 24.18], [9.098, 2.37, 24.552], [3.851, 4.853, 22.792], [5.598, 7.62, 24.554], [9.101, 3.741, 23.08], [9.164, 6.134, 20.253], [7.352, 1.076, 24.179], [3.85, 10.103, 22.792], [7.173, 1.96, 18.18], [2.118, 6.172, 20.418], [5.6, 8.991, 23.081], [3.631, 1.642, 20.624], [7.346, 2.329, 22.595], [4.897, 6.078, 20.173], [7.45, 9.412, 20.247], [9.102, 5.178, 24.606], [9.161, 8.833, 21.02], [7.352, 4.856, 22.79], [7.201, 4.372, 19.009], [5.102, 1.164, 17.982], [7.1, 3.795, 16.928], [2.061, 8.761, 20.936], [8.222, 9.59, 18.436], [3.674, 0.118, 19.182], [1.252, 0.98, 15.19], [3.127, 8.033, 18.593], [8.853, 7.275, 17.826], [9.28, 8.461, 14.414], [0.664, 8.238, 13.837], [5.148, 0.671, 12.899], [6.46, 6.261, 15.18], [4.928, 9.501, 13.855], [0.483, 3.452, 18.997], [3.647, 10.236, 15.143], [3.517, 6.638, 13.81], [5.973, 10.158, 17.023], [1.781, 7.121, 17.082], [2.977, 5.046, 17.843], [2.376, 6.154, 15.26], [6.784, 9.804, 14.476], [10.447, 1.726, 12.89], [2.34, 3.408, 20.968], [7.688, 5.769, 16.825]]}, "structure_after_r2SCAN": {"cell_angstrom": [10.5, 10.5, 30.0], "elements": "Si O O Si Si O O O O Si O O O Si O Si O Si O O O O Si O Si Si Si Si O O Si O O O Si Si Si Si O O O O Si O O O Si O O O O O O O O Si O O O O O O O O O Si O Si O Si O Si O O O Hf O O Hf O Hf Hf Hf O O Hf Hf O Hf O O O Hf O Hf O O O O O Hf Hf O O Hf O Hf O O O O O O Hf Hf O O Hf O O O O O Hf O Hf O O O Hf O Hf O O O Hf Hf O O Hf O O O O Zr Zr O O O O O Ce Zr O O Zr Zr O O Zr O Ce O O O O O O", "tags": "011110101110101011011100011100110011010010000101001111111101111000100001212211212121211222211211112122212211112111122122121122222212211212112121111111111111111111111111", "positions_angstrom": [[6.169, 8.598, 8.774], [1.979, 9.484, 17.022], [9.744, 3.201, 9.945], [10.175, 0.293, 12.043], [8.945, 4.716, 13.898], [3.147, 6.063, 7.015], [9.316, 2.828, 17.11], [7.966, 6.501, 6.272], [5.532, 8.017, 10.13], [7.227, 9.486, 16.009], [8.63, 6.369, 14.013], [3.481, 0.656, 8.435], [7.236, 7.211, 19.468], [1.668, 5.991, 7.705], [7.629, 4.147, 14.716], [1.436, 3.488, 6.406], [3.245, 2.08, 11.933], [2.653, 3.381, 11.18], [7.749, 8.847, 8.966], [1.377, 3.206, 16.43], [5.174, 1.054, 10.425], [1.678, 7.279, 11.664], [9.06, 3.06, 6.752], [9.16, 4.525, 7.396], [2.323, 1.757, 8.622], [10.164, 4.147, 11.184], [5.213, 4.583, 12.029], [0.802, 6.945, 10.362], [2.502, 4.258, 5.393], [5.231, 5.897, 5.615], [8.776, 7.839, 9.705], [10.319, 4.175, 14.507], [0.892, 1.212, 9.144], [1.892, 6.64, 9.185], [6.345, 7.178, 11.268], [2.545, 0.147, 16.022], [6.396, 6.218, 6.759], [1.647, 8.636, 12.596], [6.425, 4.864, 7.696], [9.197, 1.808, 7.785], [7.576, 7.878, 16.02], [5.918, 7.503, 7.615], [6.14, 3.351, 7.119], [2.119, 2.193, 7.07], [5.834, 2.175, 8.189], [2.766, 3.007, 9.6], [3.899, 4.96, 6.042], [5.834, 7.718, 12.674], [10.445, 3.09, 5.811], [4.702, 3.563, 6.37], [3.224, 8.478, 13.019], [5.696, 3.065, 11.965], [10.433, 5.628, 10.624], [5.209, 5.211, 13.527], [6.037, 5.581, 11.086], [4.832, 1.687, 11.854], [9.013, 4.275, 12.31], [9.462, 0.695, 10.55], [7.493, 2.953, 6.237], [10.257, 7.69, 16.217], [7.947, 7.302, 10.991], [10.287, 8.223, 10.182], [3.606, 4.667, 11.592], [9.209, 6.753, 8.603], [0.376, 6.528, 6.785], [5.028, 0.92, 8.853], [1.173, 3.711, 11.744], [9.854, 1.72, 9.267], [5.696, 10.062, 8.353], [9.309, 6.097, 7.155], [1.32, 4.409, 7.766], [0.223, 3.67, 17.479], [7.445, 9.788, 22.769], [5.6, 8.612, 20.936], [2.192, 2.052, 24.534], [5.696, 3.424, 23.059], [1.154, 9.979, 11.869], [9.292, 9.704, 12.901], [3.947, 6.007, 24.162], [4.861, 7.371, 15.002], [2.195, 3.422, 23.061], [3.962, 7.516, 20.392], [9.195, 8.674, 23.062], [8.826, 0.809, 20.064], [5.698, 4.862, 24.585], [7.338, 2.296, 20.239], [0.408, 6.865, 20.578], [7.444, 7.262, 22.577], [0.447, 6.009, 24.162], [0.442, 7.261, 22.577], [9.195, 7.303, 24.535], [5.395, 4.817, 16.228], [9.044, 0.636, 17.858], [5.697, 10.112, 24.584], [1.109, 2.614, 14.358], [5.932, 3.573, 21.036], [9.109, 3.168, 20.989], [0.116, 5.313, 17.538], [2.192, 7.302, 24.537], [5.873, 0.828, 20.168], [2.194, 8.673, 23.063], [7.447, 6.008, 24.161], [3.94, 7.261, 22.578], [5.501, 2.438, 16.558], [0.446, 0.759, 24.159], [0.445, 9.786, 22.771], [0.216, 1.864, 20.366], [0.363, 0.509, 18.621], [1.858, 0.618, 20.624], [3.007, 3.258, 14.474], [0.442, 2.01, 22.575], [0.516, 7.867, 18.838], [3.311, 1.349, 16.869], [1.861, 9.621, 19.077], [7.204, 5.444, 20.447], [9.195, 10.112, 24.585], [3.939, 2.01, 22.576], [3.624, 3.429, 16.334], [0.447, 4.538, 22.772], [2.196, 10.111, 24.586], [4.177, 2.615, 19.053], [5.693, 2.054, 24.53], [8.698, -0.266, 16.065], [3.457, 4.46, 19.704], [2.198, 4.86, 24.586], [3.946, 0.76, 24.16], [9.193, 2.054, 24.531], [3.946, 4.537, 22.771], [5.693, 7.303, 24.533], [9.196, 3.424, 23.059], [9.253, 5.859, 20.241], [7.446, 0.76, 24.158], [3.945, 9.786, 22.772], [7.266, 1.7, 18.158], [2.194, 5.904, 20.374], [5.695, 8.674, 23.06], [3.72, 1.392, 20.59], [7.441, 2.013, 22.574], [4.972, 5.79, 20.123], [7.542, 9.112, 20.237], [9.197, 4.862, 24.585], [9.258, 8.526, 20.989], [7.446, 4.539, 22.769], [7.304, 4.113, 18.987], [5.187, 0.941, 17.952], [7.202, 3.569, 16.895], [2.149, 8.482, 20.917], [8.307, 9.308, 18.424], [3.748, -0.105, 19.127], [1.36, 0.788, 15.143], [3.214, 7.796, 18.574], [8.925, 7.041, 17.804], [9.385, 8.345, 14.419], [0.777, 8.201, 13.881], [5.175, 0.613, 12.936], [6.526, 6.064, 15.188], [5.012, 9.384, 13.812], [0.616, 3.191, 18.985], [3.736, 9.997, 15.158], [3.614, 6.525, 13.764], [6.071, 9.925, 17.02], [1.851, 6.872, 17.058], [3.057, 4.844, 17.797], [2.455, 6.016, 15.191], [6.87, 9.632, 14.462], [10.523, 1.627, 12.883], [2.444, 3.133, 20.946], [7.738, 5.55, 16.839]]}, "run_times": ["melt and quench of 2 cells with the learned potential PET-MAD, 64 runs (168 atoms): 2,177 to 7,781 s each on 4 vCPUs (AMD EPYC, Intel Xeon).", "r²SCAN relaxation, 128 runs (168 atoms): 385 to 3,536 s each on 16 vCPUs (AMD EPYC, Intel Xeon).", "HSE06 single point, 4 runs (168 atoms): 550 to 2,776 s each on 16 vCPUs (AMD EPYC, Intel Xeon)."]}